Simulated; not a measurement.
{"formula": "MoO3", "space_group": "Pc", "property": "piezoelectric response", "method": {"name": "r²SCAN+rVV10, from the Berry phases and stresses of strained cells, the Born charges and the vibrations at Γ, at 0 K, with the response to a field in r²SCAN", "program": "dft", "known_error": "In our tests of r²SCAN on three crystals like wurtzite, d₃₃ was 2 to 20% from the measured one, and a soft crystal's coefficients, or those whose electrons' and atoms' parts largely cancel, can be much further off."}, "notes": ["The coefficients are the independent ones of one domain, in Voigt's notation, with x along a and y in the plane of a and b. e is for a held strain, and d for a free crystal. Both change sign in the inverted crystal.", "The remaining notes are on the crystal's structure and ground state.", "The gap in r²SCAN+rVV10 is typically 20 to 30% too narrow, by our tests."], "caution": "The crystal's structure or ground state is in some doubt; see the notes after the results.", "values": {"largest_longitudinal_e_C_per_m2": 4.54, "largest_longitudinal_d_pC_per_N": 118, "largest_shear_d_pC_per_N": 242, "size_of_hydrostatic_d_pC_per_N": 13.5, "largest_longitudinal_g_mV_m_per_N": 149, "largest_thickness_coupling_k2_percent": 66.0, "largest_shear_thickness_coupling_k2_percent": 80.3, "largest_clamped_film_e31f_C_per_m2": 5.43, "largest_harvesting_figure_GPa": 77.4, "e_C_per_m2": {"e11": -4.42, "e12": 1.97, "e13": 1.25, "e15": 0.29, "e24": 4.32, "e26": -0.3, "e31": -2.58, "e32": 1.78, "e33": 2.03, "e35": -0.05}, "d_pC_per_N": {"d11": -107, "d12": 41.6, "d13": 62.1, "d15": 15.9, "d24": 238, "d26": -40.6, "d31": -76.1, "d32": 34.6, "d33": 54.6, "d35": 5.8}, "elastic_constants_GPa": {"C11": 76.3, "C12": 10.6, "C13": 52.1, "C22": 74.4, "C23": 0.3, "C33": 109, "C44": 19.4, "C55": 46.1, "C66": 51.7, "C15": 3.6, "C25": -1.2, "C35": -0.1, "C46": 7.5}}, "structure": {"cell": {"a": 7.474, "b": 5.168, "c": 5.364, "beta": 90.73}, "sites": [["Mo", "2a", 0, 0.2684, 0], ["Mo", "2a", 0.4997, 0.2498, 0.0074], ["O", "2a", 0.0689, 0.452, 0.6666], ["O", "2a", -0.018, 0.0423, 0.2409], ["O", "2a", 0.2742, 0.1612, -0.0282], ["O", "2a", 0.5693, -0.0465, 0.7526], ["O", "2a", 0.4804, 0.548, 1.1624], ["O", "2a", 0.7732, 0.3379, 0.942]], "relaxed_in": "r²SCAN+rVV10", "starting_structure": "a calculated one from the Alexandria database"}, "ground_state": {"method": "r²SCAN+rVV10", "program": "dft", "energy_above_hull_meV_per_atom": 17, "magnetic_order": "none"}, "notes_on_the_results": {"notes": ["The longitudinal e is largest in size along (x, y, z) = (0.99, 0.00, 0.12), at −4.54 C/m². Of that, +0.02 comes from the electrons with the atoms held, and −4.56 from the atoms' shifts.", "A plate's most nearly longitudinal thickness vibration has a coupling k² of up to 66.0%, with the plate's normal along (x, y, z) = (−0.07, 0.98, 0.21). Along it, the static permittivity with the cell held is 25.1, and the stiffness against stretching is 71 GPa. A shear thickness vibration's k² is up to 80.3%, with the normal along b. Its motion is along (x, y, z) = (0.04, 0.00, 1.00), with an e of 4.30 C/m² in size and a stiffness at zero field of 20.0 GPa. The static permittivity along that normal is 25.7.", "In a film that its substrate holds in the plane, the transverse coefficient e₃₁,f, which is the charge on its faces for a stretch in the plane, is up to 5.43 C/m² in size, with the film's normal along (x, y, z) = (−0.21, 0.92, 0.34). With that normal, e₃₁,f is −5.43 C/m² for a stretch along (x, y, z) = (−0.39, −0.39, 0.83), against −1.65 for one across that. Of the −5.43, +0.09 comes from the electrons with the atoms held, and −5.52 from the atoms' shifts. The harvesting figure e₃₁,f²/ε is up to 77.4 GPa, with the normal along (x, y, z) = (0.21, 0.00, 0.98), where e₃₁,f is 4.46 C/m² in size and the film's relative permittivity is 29.0.", "In size, the largest longitudinal d is 118 pC/N, along (x, y, z) = (0.06, 0.76, 0.65). The largest voltage coefficient g of a plate with electrodes on its faces, which is d over the free crystal's permittivity, both along its normal, is 149 mV m/N, along (x, y, z) = (−0.94, 0.00, 0.33). The largest shear coefficient of any cut is 242 pC/N in size, with the field along b, and the shear in a plane that contains the field. The hydrostatic coefficient, which is the polarisation that an equal pressure on all sides gives, is 13.5 pC/N in size.", "The remaining notes are on the crystal's structure and ground state.", "The crystal's relaxation moved far from the starting structure.", "The crystal's strongest bonds, judged by their lengths, formed layers before its relaxation, and now form a three-dimensional network.", "The crystal lies 17 meV per atom above another structure of this formula, in space group P2_1/c."]}, "run_times": {"this_property": ["r²SCAN+rVV10 finite-difference Γ-point phonons with their ground state (16 atoms, 72 k-points): 2.9 min on 16 vCPUs (AMD EPYC).", "r²SCAN DFPT permittivity and Born charges with their ground state (16 atoms, 72 k-points, further k-points of its own for the field's response): 21 s on 16 vCPUs (AMD EPYC).", "r²SCAN+rVV10 single point with Berry-phase polarisation, 5 runs (16 atoms, 100 k-points): 17 to 23 s each on 4 vCPUs (Intel Xeon), summing to 99 s.", "r²SCAN+rVV10 single point with Berry-phase polarisation, 4 runs (16 atoms, 100 k-points): 9 to 13 s each on 16 vCPUs, summing to 42 s.", "Together these used 70 vCPU-minutes."]}}